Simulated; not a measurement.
{"formula": "Y2AgAu", "space_group": "P4/mmm", "property": "relaxed structure and formation energy", "method": {"name": "r²SCAN", "program": "our DFT code", "known_error": "On alloys and other crystals with few anions or none in our tests, it missed measured formation enthalpies by 0.05 eV per atom and volumes by 1.5% on average. Its competing phases and elements may have used any of our builds. Put on one zero, their energies agreed within 0.13 meV per atom in nine of ten, but about one magnetic run in fifty ended in another state."}, "notes": ["A learned potential took the relaxation's first steps, and DFT finished it. No distortion of lower symmetry was looked for, except any that an order of spins or orbitals brings, so the crystal may be unstable against one.", "The values with spin–orbit coupling rest on a further run, with no atom moved. All the others leave it out. In our tests on six compounds, our DFT code and VASP differed by 0.01 eV per atom on average in the coupling's effect on the formation energy.", "The hull is built from a list of measured and predicted phases of these elements, in the same method. Most of those were relaxed by a learned potential and then loosely by DFT, which in a few left the potential's cell as it was.", "In our tests the cohesive energies of 22 transition metals missed by 0.4 eV per atom on average, and a compound carries its elements' errors in proportion.", "The states at the Fermi level are averaged over about 0.1 eV.", "The formation energy is relative to hcp Y (ferromagnetic in r²SCAN, unlike the real metal; the moments lower that metal by about 40 meV per Y atom), fcc Ag and fcc Au."], "caution": "Some of these results are doubtful; see the notes after them.", "values": {"formation_energy_eV_per_atom": -0.627, "energy_above_hull_meV_per_atom": 13, "cohesive_energy_eV_per_atom": 4.26, "band_gap_eV": 0.0, "states_at_fermi_level_per_eV_per_atom": 0.54, "unenhanced_sommerfeld_coefficient_mJ_per_K2_per_mol_of_atoms": 1.28, "density_g_per_cm3": 8.56, "volume_Å3_per_atom": 23.42, "magnetic_order": "none", "formation_energy_with_spin_orbit_eV_per_atom": -0.644, "band_gap_with_spin_orbit_eV": 0.0, "states_at_fermi_level_with_spin_orbit_per_eV_per_atom": 0.53, "dimensions_of_bonding": 3, "is_polar": false, "nearest_neighbours_Å": {"Y–Au": 3.1, "Y–Ag": 3.14}, "neighbours": {"Y": "4 Au at 3.10 Å, 4 Ag at 3.14 Å and 6 Y (1 at 3.53, 4 at 3.60 and 1 at 3.68 Å)", "Ag": "8 Y at 3.14 Å, 4 Ag at 3.60 Å and 2 Au at 3.60 Å", "Au": "8 Y at 3.10 Å, 4 Au at 3.60 Å and 2 Ag at 3.60 Å"}, "lowest_mixture_of_other_formulas": [{"formula": "YAg", "space_group": "Pm-3m", "share_of_atoms": 0.5, "formation_energy_eV_per_atom": -0.323, "structure_is_from": "the Materials Project"}, {"formula": "YAu", "space_group": "Cmcm", "share_of_atoms": 0.5, "formation_energy_eV_per_atom": -0.957, "structure_is_from": "the Materials Project"}], "energy_above_that_mixture_meV_per_atom": 13}, "structure": {"cell": {"a": 3.604, "c": 7.21}, "sites": [["Y", "2g", 0, 0, 0.2552], ["Ag", "1c", 0.5, 0.5, 0], ["Au", "1d", 0.5, 0.5, 0.5]], "relaxed_in": "r²SCAN", "before_relaxation": {"source": "a calculated one from the Alexandria database", "space_group": "P4/mmm", "cell": {"a": 3.619, "c": 7.273}, "sites": [["Y", "2g", 0, 0, 0.255], ["Ag", "1c", 0.5, 0.5, 0], ["Au", "1d", 0.5, 0.5, 0.5]]}}, "notes_on_the_results": {"notes": ["Another structure of this formula, one from the Materials Project in space group Fm-3m, is level with the crystal, and has nearly the same volume.", "No lower state came from starting with parallel spins."]}, "run_times": {"relaxation_and_ground_state": ["The learned potential PET-MAD, first guess at the structure, which DFT may not use (4 atoms): 12 s on 4 vCPUs (AMD EPYC).", "Our DFT code, r²SCAN single point, 4 runs (4 atoms): from 4 s (384 k-points, light settings) to 10 s (384 k-points, spin-polarised, light settings) on 4 vCPUs (AMD EPYC), summing to 30 s.", "Our DFT code, r²SCAN relaxation (4 atoms, 384 k-points, 4 steps): 10 s on 4 vCPUs (AMD EPYC).", "Our DFT code, r²SCAN relaxation (4 atoms, 2,250 k-points, 4 steps): 12 s on 16 vCPUs (AMD EPYC).", "Our DFT code, r²SCAN single point with band energies (4 atoms, 486 k-points, bands at 234 k-points): 14 s on 4 vCPUs (AMD EPYC).", "Our DFT code, r²SCAN single point with density of states (4 atoms, 1,600 k-points): 21 s on 4 vCPUs (AMD EPYC).", "Our DFT code, r²SCAN+SOC single point with density of states (4 atoms, 1,600 k-points): 18 s on 16 vCPUs (AMD EPYC).", "Together these used 14 vCPU-minutes."]}}